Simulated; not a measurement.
{"formula": "HfCuGa", "space_group": "P6_3/mmc", "property": "optical response and colour of a metal", "method": {"name": "r²SCAN", "program": "dft", "known_error": "In our tests on 21 metals, its reflectance near 633 nm missed the measured one by 4 percentage points in the median, but by 19 to 28 in copper, TiN and AuAl₂, and in an earlier test by 38 in VN."}, "notes": ["The spectrum is that of independent particles, without local fields or spin–orbit coupling. The free electrons' damping isn't calculated, but taken as 0.1 eV. The transitions between bands are smeared by 0.1 eV, and their lifetimes, which would smooth peaks and dips, are left out.", "A reflectance is a flat surface's at normal incidence, and the colour is that of its mirror reflection in daylight. They and ε are means over polarisations. The film is free-standing and has that mean ε, and the sunlight is AM1.5G. The sphere is far smaller than the wavelength, and a value for a range is a mean over photon energy. The dip is the lowest clear local minimum from 390 to 750 nm, and its place is only rough.", "r²SCAN puts the filled d bands of Cu too high, so any transitions from them begin too low, in a true metal by some tenths of an eV.", "The lowest plasmon is taken as the first energy at which ε₁ rises through zero with an ε₂ under 2, or under 5 if that zero is sharp. The strongest peak of energy loss can lie far higher. Over 8 eV ε₁ often grazes zero, so the plasmon can be many eV wide, and another zero could have counted. Its energy hasn't been tested against measurement.", "The remaining notes are on the crystal's structure and ground state.", "A real form can lie above another if it is made at high pressure or temperature. DFT can also misrank two forms, as r²SCAN puts rutile above anatase, and hcp Co above bcc."], "caution": "The crystal's structure or ground state is in some doubt; see the notes after the results.", "values": {"unscreened_plasma_energy_of_free_electrons_eV": 4.97, "least_unscreened_plasma_energy_over_polarisations_eV": 4.8, "polarisation_of_plasmon_and_onset": "none, as they are those of the mean ε", "lowest_plasmon_eV": 14.38, "interband_onset_eV": null, "reflectance_percent": {"450 nm": 38, "550 nm": 43, "633 nm": 50, "650 nm": 51}, "permittivity_at_633_nm": {"ε1": -0.34, "ε2": 16}, "dip_in_reflectance": {"wavelength_nm": 430, "reflectance_percent": 38}, "interband_ε2": {"0.5 eV": 20, "0.75 eV": 11, "1 eV": 15, "1.25 eV": 17, "1.5 eV": 16, "2 eV": 14, "3 eV": 11, "5 eV": 12}, "plasmonic_quality_−ε1/ε2_at_633_nm": 0.02, "colour_CIELAB": {"L*": 72, "a*": 5, "b*": 7, "C*": 8}, "sunlight_absorbed_by_an_opaque_piece_percent": 49, "daylight_through_a_10_nm_film_percent": 36, "width_of_hyperbolic_range_eV": 0.0, "absorption_of_a_small_sphere_in_water_um2_per_um3": {"400 to 700 nm": 16, "700 to 1350 nm": 7.2}, "mean_interband_ε2_from_800_to_2500_nm": 15}, "structure": {"cell": {"a": 4.189, "c": 6.306}, "sites": [["Hf", "2a", 0, 0, 0], ["Cu", "2c", "1/3", "2/3", 0.25], ["Ga", "2d", "1/3", "2/3", 0.75]], "relaxed_in": "r²SCAN", "starting_structure": "a calculated one from the Materials Project"}, "ground_state": {"method": "r²SCAN", "program": "dft", "energy_above_hull_meV_per_atom": 44, "magnetic_order": "none"}, "notes_on_the_results": {"notes": ["The free electrons' plasma energy is 4.97 eV (4.8 across c and 5.3 along c). The mean ε₁ first rises through zero at 1.28 eV, but with an ε₂ of 18 that is too damped to count as a plasmon. The lowest zero that is sharp, or has little loss, is the plasmon at 14.38 eV.", "Up to 8 eV, the mean ε₂ of the transitions between bands has local peaks of 19 at 1.7 eV and 14 at 4.4 eV. It is already over 1 at 0.3 eV, the lowest energy that is looked at, so no onset is given. A clear window, in which it stays under 1 just above the plasmon, is looked for only where the plasmon lies under 5 eV.", "At 633 nm, by axis, ε is 1.9 + 14i across c and −4.9 + 18i along c. Depending on the polarisation, it reflects 46% across c and 58% along c, a contrast of 12 points.", "The absorption of a small sphere of it in water has no strong, clear peak between 0.5 and 5 eV, but rises to 41 μm² per μm³ by 5 eV. The sphere's plasmon needs ε₁ near −3.5 and a small ε₂.", "From 1.45 eV to 2.47 eV, ε₁ is negative for one polarisation and positive for another, and that is the widest of several such stretches. But to count as hyperbolic it has to be larger in size than ε₂ in both, and no such range is 0.05 eV wide. Within that stretch it comes nearest at 2.22 eV, where ε is 3.4 + 11i across c and −3.4 + 12i along c.", "The remaining notes are on the crystal's structure and ground state.", "The crystal lies 44 meV per atom above another structure of this formula, one from Alexandria in space group P6_3mc."]}, "run_times": {"this_property": ["r²SCAN single point with independent-particle optics (6 atoms, 847 k-points, 40 empty bands): 9.8 min on 4 vCPUs (Intel Xeon)."]}}